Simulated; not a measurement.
{"formula": "Zr3Pd7Si4", "space_group": "C2/m", "property": "orbital make-up of the electronic states", "method": {"name": "r²SCAN, with Löwdin's projections of the states", "program": "our DFT code", "known_error": "In our tests on 61 crystals, our DFT code and VASP agreed within 0.05 eV on a centre and 1 point on a share nine times in ten, but another choice of orbitals often changes a share by 10 to 60% of itself, and typically moves a centre by 0.1 eV, or by 0.3 for an early metal's d and 0.7 for a metal's p."}, "notes": ["Our DFT code projects the states on free atoms' orbitals, made orthogonal by Löwdin's method, and our own script averages over energy, so counts and shares are approximate.", "A shell's centre is the mean energy of the middle 80% of its filled states, over all its element's atoms, and its marks are the means around their 10% and 90% points. Its count includes its share of the bonds, so a formally empty shell has one too.", "Energies are from the Fermi level, and states are counted down to −12 eV, or −17 for Zr 4d and Si 3p. A shell may have gaps between its marks, so its centre is a mean and needn't be a level. Weight in a distant band can pull a mark far out, and the centre too.", "Densities of states are of both spins, and are converged to about 5%, except beside narrow peaks and in dips. Those at the Fermi level are averaged over about 0.1 eV, so beside a steep edge they take in its tail.", "The rest of the states lies in shells that aren't named, such as most elements' outer s, or in no orbital, as between the atoms. Most metals' empty p shells aren't projected on, so their neighbours' counts and shares take in part of that weight."], "values": {"filled_shells": {"Zr 4d": {"electrons_per_atom": 3.0, "centre_eV": -2.52, "lower_mark_eV": -6.5, "upper_mark_eV": -0.4}, "Pd 4d": {"electrons_per_atom": 9.2, "centre_eV": -4.01, "lower_mark_eV": -5.8, "upper_mark_eV": -2.1}, "Si 3p": {"electrons_per_atom": 3.0, "centre_eV": -3.81, "lower_mark_eV": -6.3, "upper_mark_eV": -0.7}}, "states_at_the_fermi_level_per_eV_per_atom": 0.49, "mean_states_per_eV_per_atom_in_ranges_from_the_fermi_level": {"−1.5 to 0 eV": 0.52, "−0.3 to 0 eV": 0.42, "0 to 0.3 eV": 0.55, "0 to 1.5 eV": 0.45}, "shares_at_the_fermi_level_percent": {"Zr 4d": 39, "Pd 4d": 29, "Si 3p": 22, "the rest": 10}, "states_at_the_fermi_level_per_eV_per_atom_of_its_element": {"Zr 4d": 0.88, "Pd 4d": 0.28, "Si 3p": 0.37}}, "structure": {"cell": {"a": 14.973, "b": 3.91, "c": 9.199, "beta": 125.02}, "sites": [["Zr", "2a", 0, 0, 0], ["Zr", "4i", 0.3188, 0, 0.3225], ["Pd", "2c", 0, 0, 0.5], ["Pd", "4i", 0.1698, 0, 0.4297], ["Pd", "4i", 0.3075, 0, 0.971], ["Pd", "4i", 0.4894, 0, 0.7092], ["Si", "4i", 0.1084, 0, 0.8251], ["Si", "4i", 0.3421, 0, 0.7471]], "relaxed_in": "r²SCAN", "starting_structure": "a calculated one from the Alexandria database"}, "ground_state": {"method": "r²SCAN", "program": "our DFT code", "energy_above_hull_meV_per_atom": 45, "magnetic_order": "none"}, "notes_on_the_results": {"notes": ["Within 1.5 eV of the Fermi level the density of states, per eV and atom and averaged over about 0.1 eV, is highest (0.67) at −0.80 eV. Within 1.5 eV of the Fermi level it is lowest (0.30) at +1.10 eV."]}, "run_times": {"this_property": ["Our DFT code, r²SCAN single point with density of states (14 atoms, 10×10×10 k-mesh, 18×18×18 k-mesh for the density of states): 9.0 min on 16 vCPUs (Intel Xeon)."]}}